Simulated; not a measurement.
{"formula": "Li8TaNb7O24", "space_group": "R3", "property": "band gap under pressure", "method": {"name": "r²SCAN, from cells of slightly less and more volume with the shape and atoms relaxed, at 0 K", "program": "dft", "known_error": "In our tests of r²SCAN on nine mostly stiff crystals without moments, the gap's dE/d ln V was on average 1.0 eV from the measured one and its dE/dP 7 meV per GPa, though a soft crystal's error per GPa can be many times that."}, "notes": ["The slopes leave out spin–orbit coupling, which can change them.", "The remaining notes are on the crystal's structure and ground state.", "In a wide-gap oxide of Ti, V, Nb, Ta, Mo or W, the gap in r²SCAN is typically 0 to 15% below the measured edge of absorption, by our tests."], "caution": "Some of these results are doubtful; see the notes after them.", "values": {"gap_slope_with_pressure_meV_per_GPa": 8.3, "gap_slope_with_log_volume_eV": -0.98, "least_direct_gap_slope_with_log_volume_eV": null, "hydrostatic_bulk_modulus_GPa": 118}, "structure": {"cell": {"a": 10.274, "c": 13.874}, "sites": [["Li", "3a", 0, 0, 0], ["Li", "3a", 0, 0, 0.4978], ["Li", "9b", 0.0001, 0.4999, 0.4984], ["Li", "9b", 0.1666, 0.8326, 0.3323], ["Ta", "3a", 0, 0, 0.7836], ["Nb", "3a", 0, 0, 0.2802], ["Nb", "9b", 0.0021, 0.5017, 0.281], ["Nb", "9b", 0.1666, 0.8334, 0.1135], ["O", "9b", 0.0222, 0.1717, 0.2171], ["O", "9b", 0.022, 0.3508, 0.7168], ["O", "9b", 0.0225, 0.6721, 0.2174], ["O", "9b", 0.0237, 0.8515, 0.7173], ["O", "9b", 0.1494, 0.4777, 0.217], ["O", "9b", 0.1497, 0.6719, 0.7173], ["O", "9b", 0.1616, 0.0185, 0.8834], ["O", "9b", 0.1615, 0.1445, 0.3839]], "relaxed_in": "r²SCAN", "starting_structure": "an ordered model of a disordered alloy, made by putting other elements into a structure from the Materials Project or the Crystallography Open Database and relaxing it with the learned potential PET-OMat"}, "ground_state": {"method": "r²SCAN", "program": "dft", "energy_above_hull_meV_per_atom": 0, "band_gap_eV": 4.01, "band_gap_with_spin_orbit_eV": 3.96, "magnetic_order": "none"}, "notes_on_the_results": {"notes": ["With 2% less and more volume (steps of 0.02 in ln V), and the shape and atoms relaxed, the pressure changes by +2.49 and −2.24 GPa, which is a bulk modulus of 118 GPa. Each 1% of volume changes a by 0.37% and c by 0.27%.", "The r²SCAN gap changes by +21 meV when squeezed and by −18 meV when stretched, so dE/d ln V is −0.98 eV and dE/dP is 8.3 meV per GPa.", "The least direct gap is given no slope, since the cell folds the bands of a smaller one.", "A slope of under 1 eV in the volume is within the method's error, so even its sign is unsure."]}, "run_times": {"this_property": ["r²SCAN relaxation in a fixed cell, 5 runs (40 atoms, 108 k-points): from 20 s (1 step) to 55 s (6 steps) on 16 vCPUs (AMD EPYC), summing to 3.1 min.", "r²SCAN single point with band energies, 3 runs (40 atoms, 3×3×3 k-mesh, bands at 31 k-points): 12 to 22 s each on 16 vCPUs (AMD EPYC), summing to 50 s.", "Together these used 63 vCPU-minutes."]}}